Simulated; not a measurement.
{"formula": "ZrAt2", "space_group": "P2_1/m", "property": "electric field gradients and quadrupole couplings", "method": {"name": "r²SCAN+rVV10", "program": "dft", "known_error": "In our tests on 74 crystals, 83 quadrupole couplings of various elements lay typically 10% from the measured ones, and within 25% four times in five, though small ones can be far off."}, "notes": ["The gradients are for atoms at rest. Vzz is the tensor's principal value of largest size. A coupling is the size of eQVzz/h, for the isotope's tabulated quadrupole moment Q (Stone, IAEA, INDC(NDS)-0833, 2021). A site's number counts its element's sites in the structure's order.", "Spin–orbit coupling is left out, which can move the gradients at and beside At. In our tests it moved some heavy elements' by next to nothing, and Bi's in Bi₂Se₃ by over half.", "The remaining notes are on the crystal's structure and ground state.", "Nearly all the compounds of At from which the hull is built are copies of like elements' compounds, so a missing competing phase is likelier than usual.", "Spin–orbit coupling, left out unless a result names it, is strong in At. In our r²SCAN tests it raised four astatides' formation energies by 0.2 eV per At atom, lowered KAtF₄'s by as much, and narrowed the astatides' gaps by up to 0.9 eV."], "caution": "The crystal's structure or ground state is in some doubt; see the notes after the results.", "structure": {"cell": {"a": 7.028, "b": 3.847, "c": 15.478, "beta": 94.4}, "sites": [["Zr", "2e", 0.1818, 0.25, 0.497], ["Zr", "2e", 0.6825, 0.25, 0.0034], ["At", "2e", 0.0984, 0.25, 0.1093], ["At", "2e", 0.3933, 0.25, 0.8507], ["At", "2e", 0.5605, 0.25, 0.3906], ["At", "2e", 0.9418, 0.25, 0.6492]], "relaxed_in": "r²SCAN+rVV10", "starting_structure": "a guess, made by putting other elements into another crystal's structure, with its cell estimated from like compounds, by learned potentials and a fit to DFT's volumes"}, "values": {"sites": {"Zr1": {"Vzz_1e21_V_per_m2": -2.49, "asymmetry": 0.01, "Vzz_axis": "at 63° to its shortest bond (to At)", "isotope": "91Zr", "quadrupole_coupling_size_MHz": 10.6, "highest_NQR_line_MHz": 3.18}, "Zr2": {"Vzz_1e21_V_per_m2": -2.43, "asymmetry": 0.04, "Vzz_axis": "at 63° to its shortest bond (to At)", "isotope": "91Zr", "quadrupole_coupling_size_MHz": 10.4, "highest_NQR_line_MHz": 3.11}, "At1": {"Vzz_1e21_V_per_m2": 25.6, "asymmetry": 0.13}, "At2": {"Vzz_1e21_V_per_m2": 27.1, "asymmetry": 0.25}, "At3": {"Vzz_1e21_V_per_m2": 25.4, "asymmetry": 0.14}, "At4": {"Vzz_1e21_V_per_m2": 27.6, "asymmetry": 0.24}}}, "ground_state": {"method": "r²SCAN+rVV10", "program": "dft", "energy_above_hull_meV_per_atom": 0, "magnetic_order": "none"}, "notes_on_the_results": {"notes": ["We haven't compared a gradient at At1, At2, At3 and At4 with measurement, so the known error doesn't cover it.", "The remaining notes are on the crystal's structure and ground state.", "In r²SCAN+rVV10, a gap as narrow as this crystal's is often half the real one, or less."]}, "run_times": {"this_property": ["r²SCAN+rVV10 single point with electric field gradients (12 atoms, 96 k-points): 19 s on 16 vCPUs (Intel Xeon)."]}}